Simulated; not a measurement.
{"formula": "Y3TaO7", "space_group": "C222_1", "property": "phonon spectrum", "method": {"name": "harmonic phonons by finite displacements in r²SCAN", "program": "The DFT code for the forces and phonopy 4.13 for the interpolation, with our own scripts for the force constants and sums", "known_error": "In our tests of r²SCAN on insulators without moments, the highest optical frequency at Γ, without any longitudinal shift, was typically 1.3% from the measured one (91 crystals) and the entropy at 298 K 1.2% (62), with nine in ten within about 6 and 4%, but one soft polar mode was 30% too low."}, "notes": ["The force constants are from frozen waves at 6 distinct wavevectors, on a superlattice that is at least 12 Å across.", "The LO–TO splitting is from Born charges and ε∞ found by perturbation theory with r²SCAN.", "The optical frequencies at Γ are without the shift of the longitudinal modes.", "The sums over the modes are given whether or not the crystal survives to each temperature, and leave out anharmonicity and thermal expansion.", "An instability between the calculated wavevectors could be missed, as could a weak one to a uniform strain.", "The Debye temperature is that of a Debye spectrum with the same mean frequency, and can lie far from the usual one, which rests on the sound waves.", "The dispersion's lines are in the reciprocal axes of the conventional cell, and run from Γ up to the wave that doubles the primitive cell. A point with * is interpolated, which is least sure for the lowest branches, and can make a real mode imaginary. At ζ = 0 the longitudinal modes have their shift for that direction.", "Wavevectors q are in the reciprocal axes of the conventional cell. After ≡ comes the shortest equivalent one.", "The values leave out spin–orbit coupling.", "The remaining notes are on the crystal's structure and ground state.", "In a wide-gap oxide of Ti, V, Nb, Ta, Mo or W, the gap in r²SCAN is typically 0 to 15% below the measured edge of absorption, by our tests."], "structure": {"cell": {"a": 7.505, "b": 10.491, "c": 7.432}, "sites": [["Y", "4a", -0.0324, 0, 0], ["Y", "8c", 0.2328, 0.2675, 0.2579], ["Ta", "4a", 0.4982, 0, 0], ["O", "4b", 0, 0.1396, 0.25], ["O", "4b", 0, 0.433, 0.25], ["O", "4b", 0, 0.8712, 0.25], ["O", "8c", 0.1804, 0.3717, 0.5425], ["O", "8c", 0.2046, 0.3772, 0.9755]], "relaxed_in": "r²SCAN", "starting_structure": "a measured one from the Crystallography Open Database"}, "values": {"has_imaginary_modes": false, "highest_frequency_cm-1": 894, "optical_frequencies_at_gamma_cm-1": [86, 98, 100, 102, 107, 111, 131, 135, 141, 146, 152, 161, 167, 175, 182, 188, 196, 213, 223, 224, 233, 233, 235, 254, 260, 274, 278, 283, 289, 303, 304, 306, 307, 318, 320, 333, 340, 357, 359, 380, 385, 394, 400, 412, 416, 440, 450, 468, 471, 482, 483, 508, 514, 533, 557, 577, 612, 658, 671, 682, 710, 791, 893], "highest_longitudinal_frequency_at_gamma_cm-1": 894, "frequencies_at_zone_boundary_cm-1": {"q = (1, 0, 0) ≡ (0, 1, 0)": [21, 80, 100, 104, 105, 107, 111, 122, 122, 125, 129, 136, 137, 145, 155, 160, 168, 171, 172, 204, 206, 227, 230, 234, 236, 246, 246, 268, 280, 283, 284, 292, 295, 305, 307, 340, 340, 341, 345, 345, 350, 360, 368, 372, 382, 391, 424, 436, 440, 447, 483, 488, 497, 510, 530, 558, 572, 576, 605, 635, 650, 680, 711, 726, 796, 889], "q = (1/2, 1/2, 0)": [50, 58, 72, 75, 89, 98, 102, 116, 123, 134, 135, 140, 148, 154, 160, 164, 182, 183, 203, 204, 212, 213, 222, 231, 232, 247, 257, 267, 268, 279, 286, 288, 293, 311, 321, 322, 325, 332, 342, 348, 355, 362, 372, 382, 398, 416, 425, 426, 431, 454, 456, 487, 495, 504, 517, 544, 561, 594, 601, 615, 670, 672, 704, 734, 793, 891], "q = (1/2, 1/2, 1/2)": [58, 58, 85, 85, 103, 103, 121, 121, 126, 126, 142, 142, 151, 151, 168, 168, 191, 191, 200, 200, 209, 209, 219, 219, 236, 236, 254, 254, 272, 272, 285, 285, 308, 308, 315, 315, 330, 330, 346, 346, 359, 359, 385, 385, 402, 402, 425, 425, 443, 443, 469, 469, 492, 492, 528, 528, 585, 585, 622, 622, 684, 684, 697, 697, 853, 853], "q = (1, 0, 1/2) ≡ (0, 1, 1/2)": [75, 75, 101, 101, 108, 108, 118, 118, 126, 126, 131, 131, 152, 152, 159, 159, 173, 173, 200, 200, 208, 208, 228, 228, 234, 234, 251, 251, 268, 268, 298, 298, 315, 315, 315, 315, 333, 333, 337, 337, 353, 353, 388, 388, 392, 392, 433, 433, 441, 441, 469, 469, 502, 502, 539, 539, 586, 586, 638, 638, 673, 673, 691, 691, 853, 853], "q = (0, 0, 1/2)": [76, 76, 85, 85, 95, 95, 122, 122, 138, 138, 144, 144, 145, 145, 164, 164, 168, 168, 191, 191, 199, 199, 217, 217, 244, 244, 258, 258, 269, 269, 302, 302, 309, 309, 325, 325, 329, 329, 340, 340, 364, 364, 385, 385, 413, 413, 427, 427, 445, 445, 465, 465, 487, 487, 522, 522, 577, 577, 592, 592, 689, 689, 703, 703, 857, 857]}, "dispersion_cm-1": {"(ζ, 0, 0)": {"ζ = 0": [0, 0, 0, 86, 98, 100, 102, 107, 111, 131, 135, 141, 152, 159, 161, 167, 175, 182, 196, 213, 223, 223, 224, 233, 233, 235, 254, 260, 274, 278, 283, 289, 303, 304, 306, 308, 318, 324, 333, 357, 358, 380, 385, 392, 400, 412, 416, 431, 450, 466, 468, 471, 482, 503, 514, 533, 557, 575, 577, 658, 658, 671, 710, 728, 791, 894], "ζ = 1/2*": [39, 47, 68, 76, 87, 96, 120, 122, 125, 133, 134, 141, 150, 158, 159, 165, 168, 185, 199, 206, 213, 215, 223, 237, 237, 252, 256, 264, 272, 275, 285, 290, 295, 298, 312, 328, 332, 335, 342, 350, 353, 366, 375, 376, 393, 412, 422, 426, 433, 456, 462, 485, 497, 502, 518, 545, 557, 589, 599, 645, 650, 676, 715, 718, 793, 891], "ζ = 1": [21, 80, 100, 104, 105, 107, 111, 122, 122, 125, 129, 136, 137, 145, 155, 160, 168, 171, 172, 204, 206, 227, 230, 234, 236, 246, 246, 268, 280, 283, 284, 292, 295, 305, 307, 340, 340, 341, 345, 345, 350, 360, 368, 372, 382, 391, 424, 436, 440, 447, 483, 488, 497, 510, 530, 558, 572, 576, 605, 635, 650, 680, 711, 726, 796, 889]}, "(0, ζ, 0)": {"ζ = 0": [0, 0, 0, 86, 98, 100, 102, 107, 111, 131, 141, 142, 146, 152, 161, 167, 175, 182, 188, 204, 219, 223, 224, 233, 235, 240, 254, 260, 275, 278, 283, 289, 303, 306, 307, 318, 320, 333, 340, 357, 359, 365, 380, 394, 400, 409, 416, 440, 450, 467, 468, 482, 483, 508, 514, 528, 533, 557, 612, 614, 671, 682, 710, 739, 791, 893], "ζ = 1/2*": [41, 58, 74, 95, 100, 103, 114, 122, 124, 130, 132, 134, 140, 145, 156, 158, 167, 177, 183, 188, 204, 224, 224, 233, 236, 256, 257, 264, 267, 273, 286, 294, 303, 313, 318, 319, 334, 340, 345, 350, 355, 356, 371, 379, 391, 400, 430, 434, 437, 462, 478, 479, 490, 519, 521, 541, 547, 565, 610, 623, 665, 681, 711, 732, 795, 891], "ζ = 1": [21, 80, 100, 104, 105, 107, 111, 122, 122, 125, 129, 136, 137, 145, 155, 160, 168, 171, 172, 204, 206, 227, 230, 234, 236, 246, 246, 268, 280, 283, 284, 292, 295, 305, 307, 340, 340, 341, 345, 345, 350, 360, 368, 372, 382, 391, 424, 436, 440, 447, 483, 488, 497, 510, 530, 558, 572, 576, 605, 635, 650, 680, 711, 726, 796, 889]}, "(0, 0, ζ)": {"ζ = 0": [0, 0, 0, 86, 100, 101, 102, 107, 111, 132, 135, 144, 146, 155, 161, 167, 175, 183, 188, 196, 213, 223, 224, 233, 233, 236, 260, 270, 274, 278, 289, 303, 304, 306, 307, 318, 320, 333, 340, 352, 359, 380, 385, 394, 400, 412, 416, 436, 440, 450, 471, 478, 483, 492, 508, 533, 557, 577, 588, 612, 658, 682, 710, 750, 791, 893], "ζ = 1/4*": [42, 45, 77, 87, 100, 100, 112, 116, 120, 130, 134, 135, 146, 151, 157, 170, 183, 184, 188, 199, 199, 211, 216, 228, 234, 242, 254, 267, 274, 279, 290, 302, 303, 314, 318, 322, 323, 330, 337, 352, 356, 372, 384, 393, 402, 415, 418, 436, 444, 445, 467, 474, 485, 489, 512, 530, 564, 579, 589, 604, 669, 687, 704, 729, 818, 884], "ζ = 1/2": [76, 76, 85, 85, 95, 95, 122, 122, 138, 138, 144, 144, 145, 145, 164, 164, 168, 168, 191, 191, 199, 199, 217, 217, 244, 244, 258, 258, 269, 269, 302, 302, 309, 309, 325, 325, 329, 329, 340, 340, 364, 364, 385, 385, 413, 413, 427, 427, 445, 445, 465, 465, 487, 487, 522, 522, 577, 577, 592, 592, 689, 689, 703, 703, 857, 857]}}, "density_of_states": {"bin_width_cm-1": 50, "percent_of_modes": [1, 7, 12, 10, 10, 9, 11, 8, 7, 6, 4, 4, 3, 4, 2, 0, 1, 2]}, "mean_frequency_cm-1": 335, "mean_frequency_by_element_cm-1": {"Y": 183, "Ta": 179, "O": 422}, "debye_temperature_of_the_mean_frequency_K": 642, "widest_gap_cm-1": 41, "branch_groups": [{"branches": 64, "range_cm-1": [0, 750], "kinetic_energy_percent": {"O": 63, "Y": 28}}, {"branches": 2, "range_cm-1": [791, 894], "kinetic_energy_percent": {"O": 99}}], "zero_point_energy_meV_per_atom": 62.2, "vibrational_free_energy_meV_per_atom": {"50 K": 62, "100 K": 60, "200 K": 51, "298 K": 33, "600 K": -58, "1000 K": -235}, "vibrational_entropy_J_per_K_mol_atoms": {"50 K": 1.4, "100 K": 5.2, "200 K": 13.7, "298 K": 20.8, "600 K": 36.0, "1000 K": 48.2}, "isochoric_heat_capacity_J_per_K_mol_atoms": {"50 K": 3.1, "100 K": 8.5, "200 K": 16.0, "298 K": 19.6, "600 K": 23.3, "1000 K": 24.3}, "isochoric_specific_heat_at_298_K_J_per_g_K": 0.386, "mean_on_site_force_constant_N_per_m": {"Y": 215, "Ta": 505, "O": 199}, "rms_displacement_along_one_axis_at_298_K_Å": {"Y": 0.071, "Ta": 0.058, "O": 0.09}, "rms_displacement_along_one_axis_at_0_K_Å": {"Y": 0.036, "Ta": 0.027, "O": 0.057}, "rms_displacement_by_axis_at_298_K_Å": {"Y": {"a": 0.075, "b": 0.071, "c": 0.066}, "Ta": {"a": 0.064, "b": 0.055, "c": 0.055}, "O": {"a": 0.102, "b": 0.086, "c": 0.08}}}, "ground_state": {"method": "r²SCAN", "program": "dft", "energy_above_hull_meV_per_atom": 0, "magnetic_order": "none"}, "notes_on_the_results": {"notes": ["The zone's boundary is listed only where a wave doubles the cell. The softest mode there has 51% of its kinetic energy on O and 47% on Y. O moves furthest."]}, "run_times": {"this_property": ["r²SCAN single point (22 atoms, 4×4×4 k-mesh): 25 s on 4 vCPUs (AMD EPYC).", "r²SCAN single point, 157 runs: from 9 s (22 atoms, 4×4×4 k-mesh) to 34 s (44 atoms, 32 k-points) on 16 vCPUs (AMD EPYC), summing to 56 min.", "r²SCAN DFPT permittivity and Born charges with their ground state (22 atoms, 36 k-points, further k-points of its own for the field's response): 12 s on 16 vCPUs (AMD EPYC).", "phonopy, phonon spectrum and thermal properties from given force constants (22 atoms): 11 s on 4 vCPUs (Intel Xeon).", "phonopy, phonon density of states from given force constants (22 atoms): 3 s on 4 vCPUs (AMD EPYC).", "phonopy, phonon dispersion from given force constants (22 atoms): 2 s on 4 vCPUs (AMD EPYC).", "Together these used 15 vCPU-hours."]}}